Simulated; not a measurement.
{"formula": "BaMn6O12", "space_group": "C2/m", "property": "band gap", "method": {"name": "HSE06, without phonons or spin–orbit coupling", "program": "dft", "known_error": "In our tests on 44 magnetic insulators of 3d metals, HSE06 missed the measured gap, mostly an edge of absorption, by 0.7 eV on average, and was usually too wide."}, "notes": ["The remaining notes are on the crystal's structure and ground state.", "r²SCAN+U can choose the wrong magnetic order, or give one to a crystal that really has none."], "caution": "The crystal's structure or ground state is in some doubt; see the notes after the results.", "structure": {"cell": {"a": 13.861, "b": 8.612, "c": 9.688, "beta": 132.92}, "sites": [["Ba", "4g", 0, 0.2198, 0], ["Mn", "4i", 0.157, 0, 0.8126], ["Mn", "4i", 0.3529, 0, 0.5163], ["Mn", "8j", 0.1447, 0.1649, 0.4717], ["Mn", "8j", 0.1676, 0.336, 0.8193], ["O", "4i", 0.1425, 0, 0.5921], ["O", "4i", 0.1399, 0, 0.3346], ["O", "4i", 0.206, 0, 0.0759], ["O", "4i", 0.4468, 0, 0.2715], ["O", "8j", 0.0416, 0.1756, 0.7287], ["O", "8j", 0.1529, 0.326, 0.6124], ["O", "8j", 0.1654, 0.3369, 0.3623], ["O", "8j", 0.2096, 0.3359, 0.0563]], "relaxed_in": "r²SCAN+U (U = 1.7 eV on Mn)", "starting_structure": "a calculated one from the Materials Project"}, "values": {"band_gap_eV": 2.02, "gap_type": null, "least_direct_gap_eV": null, "sizes_of_the_largest_moments_within_atomic_spheres_μB": {"Mn": 3.29}}, "ground_state": {"method": "r²SCAN+U", "program": "dft", "energy_above_hull_meV_per_atom": 0, "band_gap_eV": 0.87, "magnetic_order": "antiferromagnetic"}, "notes_on_the_results": {"notes": ["Whether the gap is direct is left open, since the calculated cell, of 76 atoms, is nearly 6 copies of a smaller one, whose bands it folds together.", "The remaining notes are on the crystal's structure and ground state.", "In its magnetic order, a distortion shifts atoms by up to 0.02 Å, which is averaged out in the structure that is given."]}, "run_times": {"this_property": ["HSE06 single point with band energies (76 atoms, 4 k-points, bands at 6 k-points, spin-polarised): 2.4 min on 32 vCPUs (AMD EPYC)."]}}